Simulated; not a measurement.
{"formula": "Mg3AuAl3Ge2", "space_group": "P-62m", "property": "Mössbauer parameters", "of": {"nucleus": "197Au"}, "method": {"name": "r²SCAN", "program": "dft", "known_error": "Those of linear gold(I) were 11 to 38% too small, and those of square-planar gold(III) up to 1.9 mm/s off, most of all where the measured one is near zero."}, "notes": ["Spin–orbit coupling is left out, which can move the gradients at and beside Au. In our tests it moved some heavy elements' by next to nothing, and Bi's in Bi₂Se₃ by over half.", "The line was fitted to shifts from −1.47 to +2.45 mm/s, so one outside that range may be further off."], "values": {"sites": {"Au": {"isomer_shift_mm_per_s": null, "quadrupole_splitting_mm_per_s": -0.45, "Vzz_1e21_V_per_m2": -4.27, "asymmetry": 0, "Vzz_axis": "along c"}}}, "structure": {"cell": {"a": 6.725, "c": 4.113}, "sites": [["Mg", "3f", 0.4085, 0, 0], ["Au", "1a", 0, 0, 0], ["Al", "3g", 0.7531, 0, 0.5], ["Ge", "2d", "1/3", "2/3", 0.5]], "relaxed_in": "r²SCAN", "starting_structure": "a calculated one from the Alexandria database"}, "ground_state": {"method": "r²SCAN", "program": "dft", "energy_above_hull_meV_per_atom": 32, "magnetic_order": "none"}, "notes_on_the_results": {"notes": ["The parameters are for atoms at rest. Velocities are for the γ ray of 77.3 keV. The splitting has the sign of eQVzz, for the ground level's tabulated quadrupole moment Q of +547 mb (Stone, IAEA, INDC(NDS)-0833, 2021).", "At Au the isomer shift comes out as +5.22 mm/s.", "At Au, a coarser mesh of k-points changes the quadrupole splitting by 0.04 mm/s.", "By Löwdin's projections in the DFT code, Au's d orbitals hold 9.55 electrons, and dxy + dx²−y² − (dxz + dyz)/2 − dz² is +0.08, with z along the axis of Vzz. These counts move charge from anions to cations, so they compare only between sites with like neighbours, and to about 0.03 electron. A positive imbalance makes Vzz more positive, but uneven p orbitals, which aren't counted, often outweigh it.", "The isomer shift is against a source in Pt, from the density at the nucleus by a straight line that is fitted to the measured shifts of 12 sites. It misses those by nearly a fifth of their range, so the shift isn't given as a value."]}, "run_times": {"this_property": ["r²SCAN single point with electric field gradients (9 atoms, 2,880 k-points): 90 s on 4 vCPUs (Intel Xeon).", "r²SCAN single point with electric field gradients on a coarser k-mesh as a check (9 atoms, 1,600 k-points): 73 s on 4 vCPUs (Intel Xeon).", "r²SCAN single point (9 atoms, 768 k-points): 26 s on 4 vCPUs (AMD EPYC).", "Together these used 13 vCPU-minutes."]}}